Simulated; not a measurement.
{"formula": "YSc2Ru", "space_group": "Cmcm", "property": "magnetic ground state among collinear orders", "method": {"name": "r²SCAN", "program": "dft", "known_error": "On metals with no moment on V to Ni or in an f shell in our tests, it told rightly whether a magnet has a net moment or is an antiferromagnet in 4 of 7, gave moments to 7 of 18 that have no magnetic order, and made weak magnets' moments several times too large. Its competing phases and elements may have used any of our builds. Put on one zero, their energies agreed within 0.13 meV per atom in nine of ten, but about one magnetic run in fifty ended in another state."}, "notes": ["The moments are spins alone, and a site's is that within a sphere whose radius is about 0.4 of its atom's shortest bond.", "The polarisation is averaged over about 0.1 eV."], "caution": "Some of these results are doubtful; see the notes after them.", "structure": {"cell": {"a": 3.818, "b": 11.448, "c": 8.463}, "sites": [["Y", "4c", 0, 0.0677, 0.25], ["Sc", "8f", 0, 0.3512, 0.0664], ["Ru", "4c", 0, 0.753, 0.25]], "relaxed_in": "r²SCAN", "starting_structure": "a calculated one from the Alexandria database"}, "values": {"magnetic_order": "ferromagnetic", "kind_of_order_is_decided_in_this_method": false, "net_moment_μB_per_formula_unit": 0.57, "magnetisation_T": 0.072, "site_moments_μB": {"Y": 0.07, "Sc": 0.09}, "spin_polarisation_at_fermi_level_percent": 9, "list_of_orders": [{"order": "parallel spins", "energy_meV_per_magnetic_atom": 0}, {"order": "no moments", "energy_meV_per_magnetic_atom": 6.8}]}, "ground_state": {"method": "r²SCAN", "program": "dft", "energy_above_hull_meV_per_atom": 58}, "notes_on_the_results": {"notes": ["By their coarse meshes of k-points, the list's energies can be several meV off.", "The magnetic order is undecided, since a rougher run with opposed spins, which are slight within the atomic spheres, ended near or below parallel spins and wasn't followed up. The values are for the lowest of the other states. DFT often gives a metal weak moments that the real one lacks, so this one's may not be real.", "No state is clearly lower than this one, of those found from nine collinear starts. The list's distances and energies, per Y or Sc atom, are from rougher runs with fewer k-points, on the structure relaxed from parallel spins. With the two compared states relaxed and with the full k-points, the best other state lies 4.9 meV per Y or Sc atom higher. One rougher run, whose opposed spins are slight within the atomic spheres, ended 4.0 meV per Y or Sc atom above parallel spins, and isn't counted among the other states. So parallel spins may lead by less or not at all."]}}